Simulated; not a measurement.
{"case": "Te in place of As at the interface of AlAs on GaAs(001)", "method": "The results below are calculated by density functional theory, and not measured. Each follows the name of its functional. The learned potential PET-MAD relaxed 72 starting structures. From its lowest and displacements of the best, r²SCAN in our DFT code (PAW, 500 eV, Gaussian smearing of 0.1 eV) relaxed 18 to 0.02 eV/Å on a shifted 3×3 k-mesh, and gave the listed sites' values on 7×7. The cell keeps the clean superlattice's size. HSE06, also in our DFT code, ran on the whole cell at r²SCAN's structures. Its value is its difference from r²SCAN on 2×2, added to r²SCAN's. Taking that on 2×2 with another shift instead moves the energies and shifts that are given by up to 0.08 eV. Band edges are the bulk crystal's in the same functional, placed in the cell by the potential at its atoms. For the lower density, only each region's lowest site, and any undistorted rival of a distorted one, were relaxed again by r²SCAN in a wider cell, with spin where they had it and values on 4×4. The meshes leave a change of under about 0.03 eV between the densities unresolved. A site has spin only where a moment is given. Nothing has spin–orbit coupling.", "check_against_measurements": "Eight partition energies, of B, P and As between Si or Ge and SiGe and of Be and Zn at junctions on GaAs and InP, were compared with values worked out from measured concentrations, after scaling to the measured alloy where that differed. r²SCAN had the preferred side right in all eight and missed them by 0.05 eV (root mean square), and HSE06 by 0.07 eV, against 0.12 eV for guessing no preference. Arsenic was tested only against Ge, and the values on Si are means over two ordered alloys, of which that with 25% Ge gave P no preference. No measurement tested the segregation energies to the interface itself, the shifts, the offsets, any interstitial, any other dopant or host, or any other sort of junction.", "numerical_checks": "In 13 cases at such junctions, r²SCAN single points in VASP came within 0.02 eV of our DFT code's for one segregation energy each and any shift, and a finer k-mesh moved those by up to 0.02 eV. A longer search found no lower site for that energy. In eight more, with Li, Na, Cu, Br, Tl, Pb, Sc and Cd, r²SCAN in VASP came within 0.03 eV.", "limits": "This is one ordered interface at 0 K, with one dopant atom in each cell. It has no steps, dislocations, vacancies, clusters or second phases, which can dominate a real sample, and nothing tests whether so much of the dopant would dissolve.", "interface": "Calculated figures here are r²SCAN's, unless another method is named. The cell is a coherent (001) superlattice of 28 Å of GaAs and 28 Å of AlAs, in the zinc-blende structure, at r²SCAN's lattice constant of GaAs (a = 5.667 Å). The AlAs is compressed by 0.2% in the plane. The two crystals share a plane of As at each interface, which is counted with the crystal below it. The atoms and the period were relaxed in r²SCAN from the ideal lattice's sites. No intermixed or stepped interface was tried, and there are no dislocations.", "definitions": "The segregation energy is that of the cell with Te on the lowest site found at the interface, less that with it on the lowest found in one side's interior, both in place of As. It is negative where the dopant prefers the interface, which reaches from about 3.6 Å under the boundary to 3.6 Å over it. The boundary is the height at which GaAs, below, meets AlAs. The energies in sites count from that lowest site at the interface. Every cell is neutral and has one dopant, so in an interior too the dopants form a sheet. Its carriers can pass to the other side, 1 to 2 nm away, so that reference isn't a bulk crystal's at a set Fermi level. The shift is the rise that the dopant gives to the bands of AlAs against those of GaAs, from the electrostatic potential at each side's deep atoms, followed along its slope to the boundary. Only one of the cell's two interfaces is doped. An offset is the edge of AlAs less that of GaAs. It wasn't tried in place of Ga or Al or as an interstitial, where it may lie lower.", "dopant_density_in_1e14_per_cm2": 1.56, "segregation_energy_eV": {"from the interior of GaAs": {"r2SCAN": 0.03, "HSE06": 0.02}, "from the interior of AlAs": {"r2SCAN": -0.03, "HSE06": 0.03}}, "band_offset_shift_eV": {"r2SCAN": null, "HSE06": null}, "lowest_site_at_the_interface": {"relaxed_in": "r2SCAN", "place": "the third atomic layer of GaAs", "sort": "in place of As", "height_over_the_boundary_A": -2.9, "neighbours": "4 Ga at 2.68 to 2.70 Å", "replaces_atom": 69}, "partition_energy_eV": {"inside AlAs less inside GaAs": {"r2SCAN": 0.06, "HSE06": -0.01}}, "band_offsets_eV": {"r2SCAN": {"clean": {"valence": -0.5, "conduction": 0.34}}, "HSE06": {"clean": {"valence": -0.5, "conduction": 0.22}}}, "at_a_lower_density_in_r2SCAN": {"dopant_density_in_1e14_per_cm2": 0.78, "segregation_energy_eV": {"from the interior of GaAs": 0.05, "from the interior of AlAs": -0.05}, "band_offset_shift_eV": null, "neighbours_at_the_interface": "4 Ga at 2.68 to 2.69 Å"}, "sites": [{"relaxed_in": "r2SCAN", "place": "the interior of GaAs", "sort": "in place of As", "height_over_the_boundary_A": -14.2, "neighbours": "4 Ga at 2.69 Å", "replaces_atom": 37, "counts_as_the_interface": false, "energy_eV": {"r2SCAN": -0.03, "HSE06": -0.02}}, {"relaxed_in": "r2SCAN", "place": "the seventh atomic layer of GaAs", "sort": "in place of As", "height_over_the_boundary_A": -8.5, "neighbours": "4 Ga at 2.69 Å", "replaces_atom": 53, "counts_as_the_interface": false, "energy_eV": {"r2SCAN": -0.02}}, {"relaxed_in": "r2SCAN", "place": "the third atomic layer of GaAs", "sort": "in place of As", "height_over_the_boundary_A": -2.9, "neighbours": "4 Ga at 2.68 to 2.70 Å", "replaces_atom": 69, "counts_as_the_interface": true, "energy_eV": {"r2SCAN": 0.0, "HSE06": 0.0}, "band_offset_shift_eV": {"r2SCAN": null, "HSE06": null}}, {"relaxed_in": "r2SCAN", "place": "the first atomic layer of GaAs", "sort": "in place of As", "height_over_the_boundary_A": 0.0, "neighbours": "2 Al at 2.69 to 2.70 Å and 2 Ga at 2.70 Å", "replaces_atom": 77, "counts_as_the_interface": true, "energy_eV": {"r2SCAN": 0.03, "HSE06": 0.01}, "band_offset_shift_eV": {"r2SCAN": null, "HSE06": null}}, {"relaxed_in": "r2SCAN", "place": "the second atomic layer of AlAs", "sort": "in place of As", "height_over_the_boundary_A": 2.8, "neighbours": "4 Al at 2.69 to 2.71 Å", "replaces_atom": 85, "counts_as_the_interface": true, "energy_eV": {"r2SCAN": 0.08}, "band_offset_shift_eV": {"r2SCAN": null}}, {"relaxed_in": "r2SCAN", "place": "the interior of AlAs", "sort": "in place of As", "height_over_the_boundary_A": 14.2, "neighbours": "4 Al at 2.70 Å", "replaces_atom": 117, "counts_as_the_interface": false, "energy_eV": {"r2SCAN": 0.03, "HSE06": -0.03}}], "change_in_an_electrons_potential_energy": {"about": "In r²SCAN, with the dopant on that lowest site: the median over the other atoms in slices of 4 Å, against the deep atoms of GaAs.", "height_over_the_boundary_A": [-25, -22, -18, -14, -10, -6, -2, 1, 6, 10, 14, 18, 22, 26, 28], "eV": [0.09, 0.08, 0.06, 0.01, -0.09, -0.31, -0.39, -0.21, -0.04, 0.05, 0.08, 0.1, 0.1, 0.1, 0.1]}, "why_null": ["For r²SCAN's shift, HSE06's shift, the lower density's shift and a shift in sites: the doped cell has a partly filled band or bent bands, so that the shift depends on where it's read."], "structures": {"about": "Cartesian positions in Å, both relaxed in r²SCAN. The doped one has the lowest site at the interface, and began from PET-MAD's relaxed structure. Atoms count from 1.", "cell": [[8.0147, 0.0, 0.0], [0.0, 8.0147, 0.0], [0.0, 0.0, 56.7718]], "boundary_z": 27.62, "clean": ["Ga -0.001 -0.002 0.704", "Ga -0.001 4.006 0.704", "Ga 4.006 -0.002 0.704", "Ga 4.007 4.006 0.704", "As 2.003 -0.002 2.121", "As 2.003 4.005 2.121", "As 6.010 -0.002 2.120", "As 6.010 4.005 2.121", "Ga 2.002 2.001 3.537", "Ga 2.002 6.009 3.536", "Ga 6.009 2.002 3.537", "Ga 6.010 6.009 3.536", "As -0.002 2.002 4.952", "As -0.002 6.009 4.953", "As 4.005 2.003 4.953", "As 4.006 6.010 4.952", "Ga -0.002 -0.002 6.369", "Ga -0.003 4.005 6.369", "Ga 4.004 -0.001 6.369", "Ga 4.004 4.007 6.369", "As 2.001 0.000 7.786", "As 2.001 4.007 7.786", "As 6.008 0.000 7.785", "As 6.008 4.008 7.785", "Ga 1.999 2.004 9.203", "Ga 2.000 6.011 9.202", "Ga 6.006 2.004 9.202", "Ga 6.007 6.011 9.202", "As -0.005 2.006 10.618", "As -0.004 6.013 10.618", "As 4.003 2.006 10.619", "As 4.004 6.014 10.618", "Ga -0.006 0.002 12.034", "Ga -0.006 4.010 12.035", "Ga 4.001 0.003 12.035", "Ga 4.001 4.011 12.035", "As 1.997 0.006 13.452", "As 1.998 4.013 13.452", "As 6.005 0.006 13.451", "As 6.005 4.013 13.451", "Ga 1.996 2.009 14.869", "Ga 1.997 6.017 14.868", "Ga 6.003 2.010 14.867", "Ga 6.005 6.017 14.868", "As -0.009 2.012 16.284", "As -0.007 6.018 16.284", "As 4.000 2.010 16.284", "As 4.001 6.019 16.284", "Ga -0.007 0.007 17.700", "Ga -0.007 4.015 17.701", "Ga 4.000 0.007 17.702", "Ga 4.000 4.014 17.700", "As 1.996 0.008 19.118", "As 1.997 4.015 19.118", "As 6.005 0.008 19.117", "As 6.003 4.016 19.117", "Ga 1.999 2.011 20.534", "Ga 1.999 6.019 20.534", "Ga 6.005 2.012 20.533", "Ga 6.006 6.020 20.534", "As -0.005 2.010 21.950", "As -0.005 6.018 21.950", "As 4.003 2.010 21.950", "As 4.003 6.017 21.951", "Ga -0.002 0.006 23.367", "Ga -0.002 4.014 23.366", "Ga 4.005 0.006 23.367", "Ga 4.005 4.013 23.367", "As 2.002 0.004 24.782", "As 2.001 4.011 24.782", "As 6.009 0.003 24.782", "As 6.009 4.012 24.782", "Ga 2.006 2.007 26.199", "Ga 2.006 6.014 26.198", "Ga 6.014 2.007 26.198", "Ga 6.013 6.014 26.199", "As 0.002 2.005 27.621", "As 0.003 6.012 27.620", "As 4.010 2.005 27.621", "As 4.009 6.013 27.621", "Al 0.005 0.001 29.037", "Al 0.005 4.009 29.037", "Al 4.012 0.001 29.038", "Al 4.012 4.008 29.037", "As 2.008 -0.002 30.459", "As 2.008 4.005 30.459", "As 6.016 -0.002 30.459", "As 6.016 4.006 30.459", "Al 2.010 2.001 31.881", "Al 2.010 6.008 31.881", "Al 6.017 2.002 31.881", "Al 6.017 6.009 31.881", "As 0.006 2.000 33.304", "As 0.006 6.007 33.303", "As 4.014 1.999 33.304", "As 4.014 6.007 33.304", "Al 0.007 -0.004 34.725", "Al 0.006 4.004 34.726", "Al 4.014 -0.004 34.726", "Al 4.013 4.003 34.726", "As 2.010 -0.005 36.148", "As 2.010 4.002 36.148", "As 6.018 -0.005 36.148", "As 6.017 4.002 36.148", "Al 2.009 1.999 37.570", "Al 2.009 6.006 37.570", "Al 6.017 1.998 37.570", "Al 6.016 6.006 37.570", "As 0.005 1.999 38.992", "As 0.005 6.006 38.992", "As 4.013 1.999 38.992", "As 4.012 6.006 38.992", "Al 0.003 -0.005 40.415", "Al 0.003 4.003 40.414", "Al 4.011 -0.005 40.414", "Al 4.011 4.002 40.414", "As 2.007 -0.004 41.837", "As 2.007 4.003 41.836", "As 6.014 -0.004 41.837", "As 6.014 4.003 41.836", "Al 2.005 1.999 43.259", "Al 2.005 6.006 43.259", "Al 6.012 2.000 43.259", "Al 6.012 6.007 43.259", "As 0.001 2.001 44.681", "As 0.001 6.008 44.681", "As 4.009 2.000 44.681", "As 4.009 6.008 44.681", "Al -0.001 -0.003 46.103", "Al -0.001 4.005 46.103", "Al 4.007 -0.003 46.103", "Al 4.007 4.004 46.103", "As 2.002 -0.001 47.525", "As 2.003 4.005 47.525", "As 6.011 -0.002 47.526", "As 6.010 4.006 47.525", "Al 2.002 2.002 48.948", "Al 2.002 6.009 48.947", "Al 6.009 2.002 48.948", "Al 6.010 6.010 48.948", "As -0.002 2.003 50.370", "As -0.001 6.010 50.370", "As 4.006 2.003 50.370", "As 4.006 6.010 50.370", "Al -0.001 -0.001 51.793", "Al -0.001 4.007 51.792", "Al 4.006 -0.001 51.792", "Al 4.006 4.007 51.792", "As 2.002 -0.001 53.215", "As 2.002 4.007 53.215", "As 6.009 -0.001 53.215", "As 6.010 4.006 53.215", "Al 2.002 2.003 54.637", "Al 2.002 6.010 54.637", "Al 6.010 2.003 54.637", "Al 6.010 6.010 54.637", "As -0.002 2.002 56.054", "As -0.001 6.009 56.054", "As 4.006 2.002 56.054", "As 4.006 6.010 56.054"], "doped": ["Ga 0.002 0.011 0.696", "Ga 0.002 4.019 0.696", "Ga 4.009 0.011 0.696", "Ga 4.009 4.019 0.696", "As 2.005 0.012 2.111", "As 2.005 4.019 2.111", "As 6.013 0.012 2.111", "As 6.013 4.019 2.111", "Ga 2.005 2.015 3.521", "Ga 2.005 6.023 3.521", "Ga 6.012 2.015 3.521", "Ga 6.012 6.023 3.521", "As 0.002 2.016 4.936", "As 0.002 6.024 4.936", "As 4.009 2.016 4.936", "As 4.009 6.024 4.936", "Ga 0.001 0.012 6.347", "Ga 0.001 4.020 6.346", "Ga 4.008 0.012 6.348", "Ga 4.008 4.020 6.346", "As 2.005 0.013 7.764", "As 2.005 4.020 7.762", "As 6.012 0.013 7.763", "As 6.012 4.020 7.761", "Ga 2.004 2.017 9.174", "Ga 2.004 6.023 9.174", "Ga 6.011 2.018 9.172", "Ga 6.011 6.023 9.172", "As 0.000 2.019 10.589", "As -0.001 6.024 10.589", "As 4.009 2.018 10.589", "As 4.008 6.023 10.589", "Ga -0.002 0.014 11.997", "Ga -0.002 4.021 12.002", "Ga 4.008 0.014 11.997", "Ga 4.007 4.021 12.002", "As 2.003 0.014 13.409", "As 2.003 4.022 13.417", "As 6.010 0.014 13.414", "As 6.010 4.022 13.421", "Ga 2.001 2.014 14.821", "Ga 2.002 6.030 14.822", "Ga 6.008 2.015 14.828", "Ga 6.009 6.028 14.828", "As 0.001 2.014 16.243", "As 0.001 6.031 16.243", "As 4.001 2.014 16.242", "As 4.002 6.031 16.243", "Ga -0.004 0.015 17.661", "Ga 0.003 4.023 17.639", "Ga 4.003 0.015 17.661", "Ga 3.994 4.022 17.639", "As 2.000 0.014 19.087", "As 1.999 4.022 19.071", "As 6.007 0.015 19.082", "As 6.006 4.023 19.038", "Ga 1.997 2.022 20.491", "Ga 1.999 6.021 20.490", "Ga 6.005 2.040 20.466", "Ga 6.005 6.006 20.465", "As -0.017 2.052 21.904", "As -0.016 5.990 21.903", "As 4.011 2.051 21.904", "As 4.012 5.991 21.905", "Ga -0.179 0.013 23.210", "Ga -0.022 4.022 23.373", "Ga 4.172 0.014 23.214", "Ga 4.013 4.021 23.372", "Te 1.996 0.017 24.785", "As 1.995 4.021 24.784", "As 6.005 0.013 24.810", "As 6.003 4.022 24.800", "Ga 2.000 2.190 26.389", "Ga 2.001 5.858 26.381", "Ga 6.009 2.029 26.232", "Ga 6.006 6.013 26.236", "As -0.037 2.029 27.696", "As -0.034 6.014 27.693", "As 4.038 2.029 27.695", "As 4.035 6.015 27.696", "Al -0.006 0.013 29.109", "Al -0.015 4.023 29.130", "Al 4.011 0.015 29.109", "Al 4.020 4.022 29.131", "As 2.003 0.015 30.513", "As 2.002 4.022 30.523", "As 6.010 0.015 30.526", "As 6.010 4.023 30.553", "Al 2.004 2.018 31.952", "Al 2.005 6.025 31.952", "Al 6.012 2.011 31.967", "Al 6.011 6.033 31.968", "As 0.005 2.014 33.366", "As 0.005 6.029 33.366", "As 4.004 2.014 33.366", "As 4.004 6.029 33.368", "Al 0.004 0.014 34.792", "Al 0.003 4.022 34.784", "Al 4.006 0.014 34.792", "Al 4.006 4.022 34.785", "As 2.005 0.014 36.209", "As 2.005 4.021 36.203", "As 6.012 0.014 36.203", "As 6.012 4.021 36.198", "Al 2.005 2.018 37.626", "Al 2.005 6.023 37.626", "Al 6.012 2.018 37.622", "Al 6.012 6.023 37.622", "As 0.000 2.017 39.040", "As 0.000 6.023 39.040", "As 4.010 2.017 39.040", "As 4.010 6.023 39.039", "Al 0.001 0.012 40.458", "Al 0.001 4.020 40.459", "Al 4.010 0.013 40.457", "Al 4.010 4.020 40.459", "As 2.005 0.012 41.875", "As 2.006 4.019 41.876", "As 6.013 0.012 41.876", "As 6.013 4.019 41.877", "Al 2.006 2.015 43.293", "Al 2.006 6.023 43.293", "Al 6.013 2.015 43.294", "Al 6.013 6.023 43.294", "As 0.002 2.015 44.712", "As 0.002 6.022 44.712", "As 4.009 2.015 44.712", "As 4.009 6.022 44.712", "Al 0.002 0.011 46.129", "Al 0.002 4.018 46.129", "Al 4.009 0.011 46.129", "Al 4.009 4.018 46.129", "As 2.006 0.011 47.548", "As 2.006 4.018 47.548", "As 6.013 0.011 47.548", "As 6.013 4.018 47.548", "Al 2.006 2.014 48.965", "Al 2.006 6.022 48.965", "Al 6.013 2.014 48.965", "Al 6.013 6.022 48.965", "As 0.002 2.014 50.384", "As 0.002 6.022 50.384", "As 4.010 2.014 50.384", "As 4.010 6.022 50.384", "Al 0.002 0.011 51.801", "Al 0.002 4.018 51.801", "Al 4.010 0.011 51.801", "Al 4.010 4.018 51.801", "As 2.006 0.011 53.221", "As 2.006 4.018 53.221", "As 6.013 0.011 53.221", "As 6.013 4.018 53.221", "Al 2.006 2.015 54.637", "Al 2.006 6.022 54.637", "Al 6.013 2.015 54.637", "Al 6.013 6.022 54.637", "As 0.002 2.015 56.051", "As 0.002 6.022 56.051", "As 4.010 2.015 56.051", "As 4.009 6.022 56.051"]}, "run_times": ["r²SCAN relaxation in our DFT code, 19 runs (160 atoms): 205 to 724 s each on 16 vCPUs (AMD EPYC).", "search of the dopant's sites with the learned potential PET-MAD (160 atoms): 120 s on 16 vCPUs (Intel Xeon).", "r²SCAN single point in our DFT code, 8 runs (160 atoms): 226 to 430 s each on 32 vCPUs (AMD EPYC).", "r²SCAN single point in our DFT code, 15 runs (160 atoms): 88 to 471 s each on 16 vCPUs (AMD EPYC).", "HSE06 single point in our DFT code, 3 runs (160 atoms): 139 to 368 s each on 60 vCPUs (AMD EPYC, Intel Xeon).", "HSE06 single point in our DFT code, 7 runs (160 atoms): 149 to 227 s each on 32 vCPUs (AMD EPYC).", "r²SCAN relaxation in our DFT code, 2 runs (320 atoms): 137 to 291 s each on 32 vCPUs (AMD EPYC).", "r²SCAN relaxation in our DFT code, 2 runs (320 atoms): 281 to 403 s each on 60 vCPUs (AMD EPYC).", "r²SCAN single point in our DFT code, 4 runs (320 atoms): 325 to 858 s each on 60 vCPUs (Intel Xeon).", "r²SCAN band edges of a bulk crystal in our DFT code, 4 runs (2 atoms): 2 to 7 s each on 16 vCPUs (AMD EPYC).", "HSE06 band edges of a bulk crystal in our DFT code, 2 runs (2 atoms): 8 to 9 s each on 16 vCPUs (AMD EPYC)."]}